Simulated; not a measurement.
{"formula": "SrCu4Al2", "space_group": "I4/mcm", "property": "electric field gradients and quadrupole couplings", "method": {"name": "r²SCAN", "program": "dft", "known_error": "In our tests on 74 crystals, 83 quadrupole couplings of various elements lay typically 10% from the measured ones, and within 25% four times in five, though small ones can be far off."}, "notes": ["The gradients are for atoms at rest. Vzz is the tensor's principal value of largest size. A coupling is the size of eQVzz/h, for the isotope's tabulated quadrupole moment Q (Stone, IAEA, INDC(NDS)-0833, 2021)."], "caution": "Some of these results are doubtful; see the notes after them.", "structure": {"cell": {"a": 7.778, "c": 7.54}, "sites": [["Sr", "4a", 0, 0, 0.25], ["Cu", "16l", 0.1406, 0.6406, 0.1623], ["Al", "8h", 0.3466, 0.8466, 0]], "relaxed_in": "r²SCAN", "starting_structure": "a calculated one from the Alexandria database"}, "values": {"sites": {"Sr": {"Vzz_1e21_V_per_m2": 11.7, "asymmetry": 0.0, "isotope": "87Sr", "quadrupole_coupling_size_MHz": 86.1, "highest_NQR_line_MHz": 14.3}, "Cu": {"Vzz_1e21_V_per_m2": -3.0, "asymmetry": 0.27, "Vzz_axis": "along its bonds to Al and Cu", "isotope": "63Cu", "quadrupole_coupling_size_MHz": 16.0, "highest_NQR_line_MHz": 8.08}, "Al": {"Vzz_1e21_V_per_m2": -1.94, "asymmetry": 0.36, "isotope": "27Al", "quadrupole_coupling_size_MHz": 6.88, "highest_NQR_line_MHz": 2.02}}}, "ground_state": {"method": "r²SCAN", "program": "dft", "energy_above_hull_meV_per_atom": 25, "magnetic_order": "none"}, "notes_on_the_results": {"notes": ["By Löwdin's projections, Cu's d orbitals hold 9.73 electrons, and dxy + dx²−y² − (dxz + dyz)/2 − dz² is +0.02, with z along the axis of Vzz. These counts move charge from anions to cations, so they compare only between sites with like neighbours, and to about 0.03 electron. A positive imbalance makes Vzz more positive, but uneven p orbitals, which aren't counted, often outweigh it.", "At Sr and Al, a coarser mesh of k-points may change the gradient by up to a quarter, or by 0.04 × 10²¹ V/m² where it is small."]}, "run_times": {"this_property": ["r²SCAN single point with electric field gradients (14 atoms, 768 k-points): 12 s on 16 vCPUs (AMD EPYC).", "r²SCAN single point with electric field gradients (14 atoms, 8×8×8 k-mesh): 25 s on 4 vCPUs (AMD EPYC).", "r²SCAN single point (14 atoms, 8×8×8 k-mesh): 57 s on 4 vCPUs (AMD EPYC).", "Together these used 8.7 vCPU-minutes."]}}